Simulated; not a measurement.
{"formula": "La6CuAl", "space_group": "I4/mmm", "property": "Bader charges", "method": {"name": "r²SCAN, with Bader's analysis of the density", "program": "our DFT code", "known_error": "In our tests on over 100 crystals, our DFT code's and VASP's mean charges of an element differed by 0.01 e in the median, and by about 0.3 e at most, in perchlorates, where our DFT code's match a calculation with all the electrons."}, "notes": ["Sites are numbered by element in the order of the structure's list, and are given only where an element's atoms differ by 0.05 e or more.", "A Bader charge is not an oxidation state: in a salt it's usually smaller, and in an alloy it also counts how the atoms share the space.", "Our own script averages the atoms' charges, and gives any maximum of the density on a bond between two like atoms of a non-metal or metalloid to those atoms.", "Electrons between the atoms, as in an electride, count as an atom's unless the density has a maximum there.", "The remaining notes are on the crystal's structure and ground state.", "r²SCAN can give a metal moments that are too large, or that the real one lacks, and can choose the wrong order."], "structure": {"cell": {"a": 5.451, "c": 17.44}, "sites": [["La", "4e", 0, 0, 0.255], ["La", "8g", 0, 0.5, 0.0998], ["Cu", "2a", 0, 0, 0], ["Al", "2b", 0, 0, 0.5]], "relaxed_in": "r²SCAN", "starting_structure": "a calculated one from the Alexandria database"}, "values": {"mean_charges_e": {"La": 0.44, "Cu": -1.22, "Al": -1.44}, "charges_of_unlike_sites_e": {"La1": 0.02, "La2": 0.65}, "mean_basin_volumes_Å3": {"La": 33.3, "Cu": 27.4, "Al": 31.9}}, "ground_state": {"method": "r²SCAN", "program": "our DFT code", "energy_above_hull_meV_per_atom": 54, "magnetic_order": "antiferromagnetic"}, "run_times": {"this_property": ["Our DFT code, r²SCAN single point with Bader charges, 2 runs (8 atoms, 392 k-points, spin-polarised): 2.9 to 3.5 min each on 4 vCPUs (AMD EPYC)."]}}